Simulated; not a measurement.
{"series": "Responses to fields and strains: Fluorite oxides with 2 Ce on cation sites, in a cell of 32 formula units, as a (001) film at 0% strain", "what_changes": "the host", "about": "These values are gathered from the members' own records, and the series may have further members that aren't given here. A pair of members is compared in the methods that have both. The methods disagree on it if two put it in opposite orders, each by more than any stated margin, and it's otherwise too close to tell if one is within that margin. Signs are counted likewise. A percentage is null where the mean size is within the margin. Agreement between methods doesn't show that they're right.", "quantities": [{"quantity": "the polar phase's static permittivity normal to the film", "methods_and_checks": ["DFT, for one domain at 0 K, from structures that the learned potential PET-MAD proposed. Each functional has its own relaxations. Against measurements, the static permittivity of stress-free cells in r²SCAN+rVV10 had errors of −31 to +145% (8 values) in HfO2 and its alloys and −11 to +27% (6 values) in ZrO2 and its alloys."], "members": [{"member": "Hf0.5Zr0.5O2", "r²SCAN+rVV10": 25.5, "r²SCAN": 26.3, "PBEsol": 26.5, "LDA": 24.9}, {"member": "HfO2", "r²SCAN+rVV10": 22.9, "r²SCAN": 23.6, "PBEsol": 23.9, "LDA": 22.6}, {"member": "ZrO2", "r²SCAN+rVV10": 28.8, "r²SCAN": 29.7, "PBEsol": 29.7, "LDA": 27.8}], "agreement": {"margin": 0.3, "all methods": {"on_each_member's_sign": {"agree": 3, "disagree": 0}, "on_each_pair's_order": {"agree": 3, "disagree": 0}}, "r²SCAN against r²SCAN+rVV10": {"on_each_member's_sign": {"agree": 3, "disagree": 0}, "on_each_pair's_order": {"agree": 3, "disagree": 0}, "mean_difference": 0.8, "mean_absolute_difference_as_percent_of_the_mean_size": 3.1, "mean_absolute_difference_in_changes_between_members_as_percent_of_their_mean_size": 3.4}, "PBEsol against r²SCAN+rVV10": {"on_each_member's_sign": {"agree": 3, "disagree": 0}, "on_each_pair's_order": {"agree": 3, "disagree": 0}, "mean_difference": 0.967, "mean_absolute_difference_as_percent_of_the_mean_size": 3.8, "mean_absolute_difference_in_changes_between_members_as_percent_of_their_mean_size": 1.7}, "LDA against r²SCAN+rVV10": {"on_each_member's_sign": {"agree": 3, "disagree": 0}, "on_each_pair's_order": {"agree": 3, "disagree": 0}, "mean_difference": -0.633, "mean_absolute_difference_as_percent_of_the_mean_size": 2.5, "mean_absolute_difference_in_changes_between_members_as_percent_of_their_mean_size": 11.9}}}, {"quantity": "the polar phase's e33, in C/m²", "methods_and_checks": ["DFT, for one domain at 0 K, from structures that the learned potential PET-MAD proposed. Each functional has its own relaxations. Signs are for an axis along the polarisation, as counted from the fluorite structure. This quantity wasn't checked against measurements in HfO2 or ZrO2."], "members": [{"member": "Hf0.5Zr0.5O2", "r²SCAN+rVV10": -1.6, "r²SCAN": -1.43, "PBEsol": -1.51, "LDA": -1.7}, {"member": "HfO2", "r²SCAN+rVV10": -1.48, "r²SCAN": -1.35, "PBEsol": -1.41, "LDA": -1.55}, {"member": "ZrO2", "r²SCAN+rVV10": -1.77, "r²SCAN": -1.56, "PBEsol": -1.65, "LDA": -1.89}], "agreement": {"margin": 0.015, "all methods": {"on_each_member's_sign": {"agree": 3, "disagree": 0}, "on_each_pair's_order": {"agree": 3, "disagree": 0}}, "r²SCAN against r²SCAN+rVV10": {"on_each_member's_sign": {"agree": 3, "disagree": 0}, "on_each_pair's_order": {"agree": 3, "disagree": 0}, "mean_difference": 0.17, "mean_absolute_difference_as_percent_of_the_mean_size": 10.5, "mean_absolute_difference_in_changes_between_members_as_percent_of_their_mean_size": 27.6}, "PBEsol against r²SCAN+rVV10": {"on_each_member's_sign": {"agree": 3, "disagree": 0}, "on_each_pair's_order": {"agree": 3, "disagree": 0}, "mean_difference": 0.0933, "mean_absolute_difference_as_percent_of_the_mean_size": 5.8, "mean_absolute_difference_in_changes_between_members_as_percent_of_their_mean_size": 17.2}, "LDA against r²SCAN+rVV10": {"on_each_member's_sign": {"agree": 3, "disagree": 0}, "on_each_pair's_order": {"agree": 3, "disagree": 0}, "mean_difference": -0.0967, "mean_absolute_difference_as_percent_of_the_mean_size": 6.0, "mean_absolute_difference_in_changes_between_members_as_percent_of_their_mean_size": 17.2}}}, {"quantity": "the polar phase's d33 with its plane clamped, in pm/V", "methods_and_checks": ["DFT, for one domain at 0 K, from structures that the learned potential PET-MAD proposed. Each functional has its own relaxations. Signs are for an axis along the polarisation, as counted from the fluorite structure. This quantity wasn't checked against measurements in HfO2 or ZrO2."], "members": [{"member": "Hf0.5Zr0.5O2", "r²SCAN+rVV10": -4.24, "r²SCAN": -3.75, "PBEsol": -4.13, "LDA": -4.51}, {"member": "HfO2", "r²SCAN+rVV10": -3.77, "r²SCAN": -3.4, "PBEsol": -3.73, "LDA": -3.98}, {"member": "ZrO2", "r²SCAN+rVV10": -4.84, "r²SCAN": -4.2, "PBEsol": -4.64, "LDA": -5.16}], "agreement": {"margin": 0.05, "all methods": {"on_each_member's_sign": {"agree": 3, "disagree": 0}, "on_each_pair's_order": {"agree": 3, "disagree": 0}}, "r²SCAN against r²SCAN+rVV10": {"on_each_member's_sign": {"agree": 3, "disagree": 0}, "on_each_pair's_order": {"agree": 3, "disagree": 0}, "mean_difference": 0.5, "mean_absolute_difference_as_percent_of_the_mean_size": 11.7, "mean_absolute_difference_in_changes_between_members_as_percent_of_their_mean_size": 25.2}, "PBEsol against r²SCAN+rVV10": {"on_each_member's_sign": {"agree": 3, "disagree": 0}, "on_each_pair's_order": {"agree": 3, "disagree": 0}, "mean_difference": 0.117, "mean_absolute_difference_as_percent_of_the_mean_size": 2.7, "mean_absolute_difference_in_changes_between_members_as_percent_of_their_mean_size": 15.0}, "LDA against r²SCAN+rVV10": {"on_each_member's_sign": {"agree": 3, "disagree": 0}, "on_each_pair's_order": {"agree": 3, "disagree": 0}, "mean_difference": -0.267, "mean_absolute_difference_as_percent_of_the_mean_size": 6.2, "mean_absolute_difference_in_changes_between_members_as_percent_of_their_mean_size": 10.3}}}, {"quantity": "the tetragonal phase's static permittivity normal to the film, with its fourfold axis in the film's plane", "methods_and_checks": ["DFT, for one domain at 0 K, from structures that the learned potential PET-MAD proposed. Each functional has its own relaxations. Against measurements, the static permittivity of stress-free cells in r²SCAN+rVV10 had errors of −31 to +145% (8 values) in HfO2 and its alloys and −11 to +27% (6 values) in ZrO2 and its alloys."], "members": [{"member": "Hf0.5Zr0.5O2", "r²SCAN+rVV10": 90.6, "PBEsol": 97.4, "LDA": 67.2}, {"member": "HfO2", "note": "In r²SCAN the tetragonal cell has distorted with the cell's own period, and only 17% of the Hf and Zr that could have eight bonds keep them. That can halve its permittivity. The other methods are in a less distorted form.", "r²SCAN+rVV10": 121.8, "r²SCAN": 35.2, "PBEsol": 133.0, "LDA": 84.0}, {"member": "ZrO2", "r²SCAN+rVV10": 67.3, "r²SCAN": 79.9, "PBEsol": 73.0, "LDA": 55.1}], "agreement": {"margin": 0.7, "all methods": {"on_each_member's_sign": {"agree": 3, "disagree": 0}, "on_each_pair's_order": {"agree": 2, "disagree": 1}}, "PBEsol against r²SCAN+rVV10": {"on_each_member's_sign": {"agree": 3, "disagree": 0}, "on_each_pair's_order": {"agree": 3, "disagree": 0}, "mean_difference": 7.9, "mean_absolute_difference_as_percent_of_the_mean_size": 8.5, "mean_absolute_difference_in_changes_between_members_as_percent_of_their_mean_size": 10.1}, "LDA against r²SCAN+rVV10": {"on_each_member's_sign": {"agree": 3, "disagree": 0}, "on_each_pair's_order": {"agree": 3, "disagree": 0}, "mean_difference": -24.5, "mean_absolute_difference_as_percent_of_the_mean_size": 26.2, "mean_absolute_difference_in_changes_between_members_as_percent_of_their_mean_size": 47.0}, "r²SCAN against r²SCAN+rVV10": {"on_each_member's_sign": {"agree": 2, "disagree": 0}, "on_each_pair's_order": {"agree": 0, "disagree": 1}, "mean_difference": -37.0, "mean_absolute_difference_as_percent_of_the_mean_size": 52.5, "mean_absolute_difference_in_changes_between_members_as_percent_of_their_mean_size": 182.0}}}, {"quantity": "the monoclinic phase's static permittivity normal to the film, with its long axis (when stress-free) along the film's normal and its twofold axis in the film's plane", "methods_and_checks": ["DFT, for one domain at 0 K, from structures that the learned potential PET-MAD proposed. Each functional has its own relaxations. Against measurements, the static permittivity of stress-free cells in r²SCAN+rVV10 had errors of −31 to +145% (8 values) in HfO2 and its alloys and −11 to +27% (6 values) in ZrO2 and its alloys."], "members": [{"member": "Hf0.5Zr0.5O2", "r²SCAN+rVV10": 16.4, "r²SCAN": 16.8, "PBEsol": 17.1, "LDA": 16.2}, {"member": "HfO2", "r²SCAN+rVV10": 15.5, "r²SCAN": 15.9, "PBEsol": 16.2, "LDA": 15.4}, {"member": "ZrO2", "r²SCAN+rVV10": 17.4, "r²SCAN": 17.7, "PBEsol": 18.0, "LDA": 16.9}], "agreement": {"margin": 0.2, "all methods": {"on_each_member's_sign": {"agree": 3, "disagree": 0}, "on_each_pair's_order": {"agree": 3, "disagree": 0}}, "r²SCAN against r²SCAN+rVV10": {"on_each_member's_sign": {"agree": 3, "disagree": 0}, "on_each_pair's_order": {"agree": 3, "disagree": 0}, "mean_difference": 0.367, "mean_absolute_difference_as_percent_of_the_mean_size": 2.2, "mean_absolute_difference_in_changes_between_members_as_percent_of_their_mean_size": 5.3}, "PBEsol against r²SCAN+rVV10": {"on_each_member's_sign": {"agree": 3, "disagree": 0}, "on_each_pair's_order": {"agree": 3, "disagree": 0}, "mean_difference": 0.667, "mean_absolute_difference_as_percent_of_the_mean_size": 4.1, "mean_absolute_difference_in_changes_between_members_as_percent_of_their_mean_size": 5.3}, "LDA against r²SCAN+rVV10": {"on_each_member's_sign": {"agree": 3, "disagree": 0}, "on_each_pair's_order": {"agree": 3, "disagree": 0}, "mean_difference": -0.267, "mean_absolute_difference_as_percent_of_the_mean_size": 1.6, "mean_absolute_difference_in_changes_between_members_as_percent_of_their_mean_size": 21.1}}}]}